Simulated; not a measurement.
{"formula": "BaEr2ZnO5", "space_group": "Pnma", "property": "relaxed structure and ground state", "method": {"name": "LDA", "program": "our DFT code", "in_general": "The crystal is relaxed with density functional theory in our DFT code, a plane-wave PAW code, using LDA, the local density approximation, with spin. DFT starts from a learned potential's guess (PET-MAD or PET-OMat) where that lies near the starting structure, and from the starting structure too where the guess goes far. A few collinear magnetic orders are tried wherever a moment survives, and the relaxation keeps the starting symmetry unless such an order lowers it. All this is at 0 K, for perfectly ordered crystals, without zero-point energy, spin–orbit coupling, a Hubbard U or long-range dispersion forces.", "caveats": ["Holding 4f in the core can leave false steps in formation energy against La and Lu, which keep it in the valence. We haven't measured them in LDA. A frozen 4f shell overstates the lanthanides' contraction. In our r²SCAN tests against measured cells, insulators' volumes were typically 2% too large with Pr or Nd and 1 to 2% too small with Dy to Tm, against 0.5% too large with Y, La or Lu.", "Its PAW files were made for PBE, and in tests two programs' LDA formation energies typically differed by 0.01 eV per atom, and by 0.02 in oxides.", "Our PAW files hold the 4f electrons of Er in the core, as those of a trivalent ion, so its 4f moments and levels are left out unless a method treats that shell by name."]}, "notes": ["Er is calculated as trivalent, with its 4f electrons held in the core, so their moment and levels are left out. Its PAW file is pslibrary's, regenerated by Quantum ESPRESSO 7.5's atomic code with an added f projector that was set by agreement with VASP.", "Holding 4f in the core can leave false steps in formation energy against La and Lu, which keep it in the valence. We haven't measured them in LDA. A frozen 4f shell overstates the lanthanides' contraction. In our r²SCAN tests against measured cells, insulators' volumes were typically 2% too large with Pr or Nd and 1 to 2% too small with Dy to Tm, against 0.5% too large with Y, La or Lu."], "values": {"volume_Å3_per_atom": 12.81, "density_g_per_cm3": 8.89, "formation_energy_eV_per_atom": -3.287, "band_gap_eV": 3.11, "least_direct_gap_eV": 3.11, "magnetic_order_without_4f_moments": "none"}, "structure": {"cell": {"a": 12.026, "b": 5.573, "c": 6.881}, "sites": [["Ba", "4c", 0.1003, 0.25, 0.0777], ["Er", "4c", 0.2076, 0.25, 0.6216], ["Er", "4c", 0.4253, 0.25, 0.9018], ["Zn", "4c", 0.3489, 0.25, 0.3095], ["O", "4c", 0.3989, 0.25, 0.5777], ["O", "8d", 0.065, 0.5013, 0.666], ["O", "8d", 0.2243, 0.0001, 0.361]], "relaxed_in": "LDA", "starting_structure": "a measured one from the Crystallography Open Database", "before_relaxation": {"space_group": "Pnma", "cell": {"a": 12.298, "b": 5.694, "c": 7.045}, "sites": [["Ba", "4c", 0.1011, 0.25, 0.0761], ["Er", "4c", 0.2076, 0.25, 0.6205], ["Er", "4c", 0.4256, 0.25, 0.9001], ["Zn", "4c", 0.3507, 0.25, 0.3073], ["O", "4c", 0.4003, 0.25, 0.5776], ["O", "8d", 0.0688, 0.505, 0.6744], ["O", "8d", 0.225, 0.003, 0.3607]]}}, "measured": ["Measured at an unlisted temperature: a = 12.298 Å, b = 5.694 Å and c = 7.045 Å (Kaduk et al., Journal of Research of the National Institute of Standards and Technology, 1999; COD 1521352). The relaxed volume is 6.5% smaller. In the measured cell, the relaxed fractional coordinates put every atom within 0.08 Å of its measured place."], "notes_on_the_results": {"notes": ["Relaxed BaEr₂ZnO₅: space group Pnma, 36 atoms in the primitive cell, 12.81 Å³ per atom, 8.89 g/cm³", "Neighbours: Ba has 11 O at 2.65 to 3.19 Å and 1 Zn at 3.12 Å. Er1 and Er2 have 7 O at 2.23 to 2.32 Å and 1 Zn at 2.74 to 2.95 Å. Zn has 5 O (1 at 1.94, 2 at 1.99 and 2 at 2.08 Å) and 2 Er at 2.74 and 2.95 Å [ZnO₅ square pyramid]. O1 has 1 Zn at 1.94 Å, 2 Er at 2.25 and 2.32 Å and 3 Ba (1 at 2.65 and 2 at 2.79 Å). O2 and O3 have 1 Zn at 1.99 to 2.08 Å, 3 Er at 2.23 to 2.31 Å and 2 Ba at 2.82 to 3.19 Å. The shortest Er–Er distance is 3.25 Å, Ba–Er 3.39 Å and Ba–Ba 3.84 Å.", "Formation energy: −3.287 eV per atom, from bcc Ba (space group Im-3m), hcp Er (space group P6_3/mmc), hcp Zn (space group P6_3/mmc) and O₂ molecules.", "Magnetism: no moments survive from a start with parallel spins. Er's 4f moment is left out, since its 4f electrons are held in the core.", "Band gap (LDA): 3.11 eV, direct, at Γ."]}, "run_times": {"this_calculation": ["The learned potential PET-OMat, first guess at the structure, which DFT may not use (36 atoms): 7 s on 4 vCPUs (Intel Xeon).", "Our DFT code, LDA single point, 2 runs (36 atoms): 40 s (80 k-points) and 77 s (24 k-points, spin-polarised) on 4 vCPUs.", "Our DFT code, LDA relaxation (36 atoms, 24 k-points, 7 steps): 34 s on 16 vCPUs (AMD EPYC).", "Our DFT code, LDA single point with band energies (36 atoms, 24 k-points, bands at 60 k-points): 22 s on 16 vCPUs (AMD EPYC).", "Our DFT code, LDA single point with band energies (36 atoms, 24 k-points, bands at 4 k-points): 29 s on 4 vCPUs (Intel Xeon).", "Together these used 25 vCPU-minutes."]}}